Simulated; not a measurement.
{"step": "Al(C2H5)2* + ZrCpCl3* → Al(C2H5)2Cl* + ZrCpCl2*", "abbreviations": {"Cp": "cyclopentadienyl, C5H5"}, "face": "D0₂₃-ZrAl₃(110)", "about": "Part of a network of reactions for the thermal atomic layer deposition of ZrAl3 on itself. The slab was cut from the crystal at rev-vdW-DF2's lattice (a = 4.007, c = 17.296 Å), and is 8.6 Å thick, with its lowest 57% of atoms held and Al outermost. In rev-vdW-DF2 it had the lowest surface energy of 26 endings of 5 low-index faces that aren't polar, each in its smallest cell, at chemical potentials midway between those of the film's equilibria with its two neighbouring solids. In rev-vdW-DF2's tests of this slab with Cl, CO and an adatom, a finer k-mesh than the energies' moved an energy of adsorption by up to 0.03 eV (1.9%), a wider cell (where the site was the same) by 0.01 eV (0.7%), and more held layers by 0.05 eV (3.6%), where the percentages are of those energies' mean size. The film is taken to be this form of the crystal, though it may grow in another, or be amorphous.", "method": "Plane-wave PAW DFT in our DFT code. rev-vdW-DF2 made the structures and vibrations, from starts that learned potentials proposed, and r²SCAN+rVV10, optB88-vdW and RPBE are single points on those structures. optB88-vdW is close kin to rev-vdW-DF2, so their agreement shows little, and RPBE has no dispersion, so it binds large fragments too weakly. A star marks what is adsorbed. Each fragment is alone in its cell on a clean face, where a film that grows is crowded and rough. Energies are electronic, with no zero-point energy unless they say so. The slab is Al110Zr30, with its lowest 80 atoms held, in a cell of 2.45 nm² by 27.5 Å, with a dipole correction. Its k-mesh is 2×2 shifted for structures and 2×2 shifted for energies, which are extrapolated from a Gaussian smearing of 0.2 eV. Each energy had a search for lower electronic states. rev-vdW-DF2's also tested for a magnet, and the other methods have spin only where it found one. Wavenumbers are with the slab held still, so by the reduced mass the stretch of a bond to one of its atoms is too low, by up to about half where that atom is much the lighter. Reactants and products are each at their lowest found, and apart, from runs that aren't among those timed here. For a metal complex that any cycle doses, a whole silane, H2, O2, O3 and N2O, that is only among the forms in which it lands from the gas. Atoms count as bonded within 1.22 times the sum of their covalent radii plus 0.1 Å, and hollows of different stacking aren't told apart.", "search": "The learned potential PET-MAD began 18 scans and 40 guesses with the bonds half made, and refined the lowest, which it also tried at 24 other places. Another learned potential climbed from 32 copies of the lowest tops. DFT tried 5 of the lowest paths, and a lower one may exist. Moves between sites and conformers are taken to be faster than the step. One calculator jumped between all these structures, which is the likely cause of any warning on its trajectory's energy.", "known_errors": ["Against 15 barriers of small molecules on Ru, Rh, Ir and NiAl, derived from measurements (three are those of functionals that match molecular beams, one of them RPBE), the mean absolute error was 0.41 eV (46% of the mean size) in rev-vdW-DF2, 0.50 (55%) in r²SCAN+rVV10, 0.35 (39%) in optB88-vdW and 0.16 (18%) in RPBE. On average rev-vdW-DF2 put the 7 from the gas 0.56 eV (77%) too low, the 5 splittings on the surface 0.29 eV (31%) too low and the 3 recombinations 0.28 eV (22%) too high. In rev-vdW-DF2, 29 differences between them of over 0.2 eV (0.87 on average) were 58% off, and 86% had the right sign. So rev-vdW-DF2 missed our pass mark (0.2 eV and 25%, with differences under 50% off and 85% right in sign). RPBE met it. Trends between faces are barely tested. No measured case had a halogen, a precursor or a large ligand, or was on Mo or a silicide.", "In all 26 whole reactions that were checked against tabulated enthalpies (of metal halides, carbonyls and RuO₄), all four methods put the way from the gaseous precursor to the film too far uphill, by a mean 1.6 to 1.9 eV a molecule (47% to 57% of the mean size). Their spread doesn't show this error, and how it's shared among the steps is unknown.", "A random 162 steps were searched again on PET-MAD alone, about three times as hard and from another seed. In rev-vdW-DF2 its top was over 0.1 eV lower (about 14% of a typical barrier) in 24, and that much higher in 11. Only 10 of the lower ones were converged saddles that lead to the products, and those were at most 0.5 eV lower.", "As a test of the program alone, VASP made r²SCAN+rVV10 single points on the same structures for 1099 steps of smaller fragments without spin. Its barriers differed from our DFT code's by a mean 0.004 eV (0.6% of their mean size), and by at most 0.03."], "outcome": "The top is a saddle that was converged on DFT's forces, with a negative curvature along its mode. DFT relaxations from its two sides gave the structures before and after it. Those could stop at 0.05 eV/Å, so either may be a shelf and no true minimum.", "rates": {"about": "By transition-state theory, at kT/h over the highest in free energy of the top and the two sides, with no tunnelling, diffusion or count of equivalent paths. Where two fragments meet, a constant is per site, and is to be multiplied by both coverages. The adsorbate's atoms vibrate harmonically on a rigid slab, with imaginary modes and those under 50 cm⁻¹ raised to that, which understates the entropy of what is loosely bound.", "°C": [200, 300, 400], "backward": {"rev-vdW-DF2_zero_point_change_to_the_top_eV": 0.0, "rev-vdW-DF2_prefactor_over_the_top_at_300_°C_per_s": "1.7e+12", "log10_rate_constant_per_s": {"rev-vdW-DF2": [3.4, 4.9, 6.0], "r²SCAN+rVV10": [3.0, 4.6, 5.8], "optB88-vdW": [3.8, 5.3, 6.3], "RPBE": [2.5, 4.2, 5.4], "range": [1.3, 1.1, 0.9], "range_without_RPBE": [0.8, 0.7, 0.5]}}}, "in_rev-vdW-DF2": {"apart": {"ZrCpCl3*": "Zr to 4 Al and 1 Zr; Cl to 1 Al (×3)", "Al(C2H5)2Cl*": "Al to 4 Al and 1 Zr; C to 1 Al; Cl to 1 Al", "ZrCpCl2*": "Zr to 5 Al; Cl to 1 Al (×2)"}, "along_the_path": {"before": {"eV_against_the_top_on_the_structures_mesh": -0.2, "parting_Zr16–Cl29_Å": 2.72, "forming_Al1–Cl29_Å": 3.61, "bonded": "Al to 3 Al and 1 Zr; C to 1 Al; Zr to 5 Al; Cl to 1 Al (×3)"}, "top": {"eV_against_the_top_on_the_structures_mesh": 0.0, "parting_Zr16–Cl29_Å": 3.71, "forming_Al1–Cl29_Å": 3.0, "bonded": "Al to 3 Al and 1 Zr; C to 1 Al; Zr to 3 Al and 1 Zr; Cl to 1 Al (×3)"}, "after": {"eV_against_the_top_on_the_structures_mesh": -0.79, "parting_Zr16–Cl29_Å": 5.71, "forming_Al1–Cl29_Å": 2.4, "bonded": "Al to 4 Al and 1 Zr; C to 1 Al; Zr to 4 Al and 1 Zr; Cl to 1 Al (×3)"}}, "at_the_top": {"bonds_to_the_slab_Å": {"Al1–Al(s)": [2.69, 2.91, 3.04], "Al1–Zr(s)": [2.82], "C9–Al(s)": [2.19], "Zr16–Al(s)": [2.84, 3.16, 3.24], "Zr16–Zr(s)": [3.82], "Cl27–Al(s)": [2.32], "Cl28–Al(s)": [2.41], "Cl29–Al(s)": [2.25]}, "own_bonds_Å": {"Al1–C2": 1.99, "C2–C5": 1.53, "Al1–C9": 2.28, "C9–C12": 1.54, "Zr16–C17": 2.53, "Zr16–C19": 2.51, "C17–C19": 1.42, "Zr16–C21": 2.51, "C19–C21": 1.42, "Zr16–C23": 2.49, "C21–C23": 1.42, "Zr16–C25": 2.52, "C17–C25": 1.42, "C23–C25": 1.43, "Zr16–Cl27": 2.6, "Zr16–Cl28": 2.58}, "bader_charge_e": -1.66, "bader_charges_e": {"Al1": 1.15, "C2": -0.64, "C5": 0.02, "C9": -0.84, "C12": 0.02, "Zr16": 1.59, "C17": -0.12, "C19": -0.15, "C21": -0.12, "C23": -0.18, "C25": -0.18, "Cl27": -0.8, "Cl28": -0.78, "Cl29": -0.84}, "work_function_eV": {"clean": 4.21, "with_it": 4.01}, "d_band_centre_of_the_bonded_atoms_when_clean_eV": 1.24, "largest_move_of_a_slab_atom_Å": 0.22, "wavenumbers_cm-1": "53i 33 44 50 57 60 69 85 88 93 94 105 120 125 137 145 160 170 172 184 201 206 230 234 244 253 267 275 291 306 306 354 501 573 588 593 612 775 792 802 829 831 870 887 900 901 933 936 971 980 997 1011 1054 1056 1119 1163 1165 1197 1208 1249 1355 1357 1363 1366 1373 1389 1421 1427 1430 1431 1444 1449 2856 2904 2908 2911 2927 2943 2960 2964 2966 2995 3101 3126 3133 3156 3161", "structure_Å": "Al1 0.00 0.00 1.30; C2 -1.06 0.42 2.93; H3 -0.50 0.04 3.80; H4 -1.98 -0.19 2.89; C5 -1.43 1.89 3.13; H6 -0.54 2.55 3.13; H7 -1.95 2.06 4.09; H8 -2.10 2.25 2.33; C9 2.03 0.69 2.08; H10 1.36 1.29 2.73; H11 2.84 1.43 1.88; C12 2.63 -0.50 2.84; H13 3.32 -1.08 2.20; H14 1.86 -1.21 3.18; H15 3.20 -0.17 3.73; Zr16 0.61 -6.32 1.83; C17 -0.18 -8.14 3.40; H18 -1.24 -8.41 3.40; C19 0.42 -7.13 4.20; H20 -0.10 -6.49 4.92; C21 1.80 -7.10 3.90; H22 2.54 -6.44 4.35; C23 2.05 -8.06 2.88; H24 3.02 -8.27 2.43; C25 0.82 -8.71 2.58; H26 0.68 -9.58 1.94; Cl27 2.40 -4.52 2.37; Cl28 -1.93 -5.95 2.14; Cl29 -0.34 -2.78 2.39; Zr(s) -0.30 -0.35 -1.49; Al(s) -0.27 -2.80 0.14; Al(s) -0.35 2.35 -0.39; Al(s) 2.15 0.78 -0.11; Zr(s) 2.42 -6.83 -1.49; Al(s) 0.00 -5.30 -1.18; Al(s) 2.37 -4.39 0.06; Al(s) 0.04 -8.06 -0.34; Al(s) -2.35 -6.50 -0.17"}}, "notes": ["Al(C2H5)2* has no energy, as it relaxed to Al(C2H5)* + C2H5*.", "Whatever has over nine atoms other than H is in a wider cell than the rest. Each energy is taken against its own cell's clean slab.", "Past the top further bonds part, to give ZrCpCl2* + Al(C2H5)Cl* + C2H5*, so the path doesn't end at the equation's products, and any backward rate follows only from detailed balance."], "run_times": ["a search for a fragment's poses with the learned potential PET-MAD (155 atoms): 2,174 s on 16 vCPUs (Intel Xeon).", "a search for a step's saddles with the learned potential PET-MAD (169 atoms): 4,061 s on 16 vCPUs (Intel Xeon).", "rev-vdW-DF2 search for a saddle and its ends in our DFT code, with the learned potential PET-MAD choosing the steps, 2 runs (169 atoms): 1,576 to 5,164 s each on 16 vCPUs (AMD EPYC, Intel Xeon).", "rev-vdW-DF2 relaxation of a slab in our DFT code (140 atoms): 65 s on 16 vCPUs (AMD EPYC).", "rev-vdW-DF2 single point on a slab in our DFT code, with a search for lower electronic states, 3 runs (140 to 169 atoms): 54 to 376 s each on 16 vCPUs (AMD EPYC).", "r²SCAN+rVV10 single point on a slab in our DFT code, with a search for lower electronic states, 2 runs (140 to 169 atoms): 192 to 318 s each on 16 vCPUs (AMD EPYC, Intel Xeon).", "optB88-vdW single point on a slab in our DFT code, with a search for lower electronic states, 2 runs (140 to 169 atoms): 87 to 88 s each on 16 vCPUs (AMD EPYC, Intel Xeon).", "RPBE single point on a slab in our DFT code, with a search for lower electronic states, 2 runs (140 to 169 atoms): 33 to 150 s each on 16 vCPUs (AMD EPYC, Intel Xeon).", "searches for saddles and their ends with a learned potential, and not DFT (169 atoms): 31 s on one shared H100.", "rev-vdW-DF2 force constants of an adsorbate by finite differences in our DFT code, 5 runs (169 atoms): 1,520 to 3,104 s each on 16 vCPUs (AMD EPYC, Intel Xeon)."]}